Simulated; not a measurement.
{"formula": "CaCuGe2O6", "space_group": "P2_1/c", "property": "infrared spectrum", "method": {"name": "r²SCAN, from the harmonic vibrations at Γ and the Born charges, with those charges from Berry phases, and with the electronic permittivity in HSE06", "program": "dft", "known_error": "In our tests of r²SCAN on 200 measured infrared and Raman lines of 41 crystals, half of the frequencies were within 1.6% and nine in ten within 7%, soft ones worst, but no intensity was compared with a measurement; none of those tests was on a magnet."}, "notes": ["In our tests HSE06's electronic permittivity was 5% below the measured one in MnO, and 7 to 25% below PBEsol+U's in four oxides.", "By symmetry, the optical modes are 30Ag + 30Bg, seen in Raman spectra alone; and 29Au + 28Bu, seen in infrared spectra alone.", "Only a few kinds of bond are examined in naming a mode's motion, so it may also stretch others.", "The lines are at their harmonic, transverse frequencies. Stability away from Γ wasn't calculated. Intensities are areas, averaged over directions and for a mole of the formula as it's written. A relative one has the largest as 100, and is null where symmetry forbids the line. Brackets give the direction of the field that is absorbed. Only the main shares of the kinetic energy are given.", "The remaining notes are on the crystal's structure and ground state.", "r²SCAN can choose the wrong magnetic order, or give one to a crystal that really has none."], "caution": "Some of these results are doubtful; see the notes after them.", "structure": {"cell": {"a": 10.115, "b": 9.236, "c": 5.188, "beta": 104.35}, "sites": [["Ca", "4e", 0.213, 0.0454, 0.0267], ["Cu", "4e", 0.2743, 0.661, 0.0258], ["Ge", "4e", 0.0073, 0.1488, 0.4193], ["Ge", "4e", 0.4487, 0.1507, 0.6517], ["O", "4e", 0.0608, 0.523, 0.822], ["O", "4e", 0.0999, 0.2522, 0.696], ["O", "4e", 0.1613, 0.6817, 0.2746], ["O", "4e", 0.3474, 0.0151, 0.7226], ["O", "4e", 0.3745, 0.635, 0.7589], ["O", "4e", 0.3978, 0.1912, 0.3038]], "relaxed_in": "r²SCAN", "starting_structure": "a measured one from the Crystallography Open Database"}, "values": {"infrared_active_lines": 57, "strongest_line_cm-1": 686, "its_intensity_km_per_mol": 839, "total_intensity_km_per_mol": 6089, "highest_polar_longitudinal_frequency_cm-1": 885, "lines": [{"frequency_cm-1": 73, "symmetry": "Ag", "relative_intensity": null, "raman_active": true, "kinetic_energy": "O 44%, Ge 40%"}, {"frequency_cm-1": 91, "symmetry": "Au (∥ b)", "relative_intensity": 0, "raman_active": false, "kinetic_energy": "Ge 60%, O 37%"}, {"frequency_cm-1": 92, "symmetry": "Ag", "relative_intensity": null, "raman_active": true, "kinetic_energy": "Cu 38%, Ge 35%"}, {"frequency_cm-1": 92, "symmetry": "Bu (⊥ b)", "relative_intensity": 0, "raman_active": false, "kinetic_energy": "Ge 65%, O 32%"}, {"frequency_cm-1": 95, "symmetry": "Bg", "relative_intensity": null, "raman_active": true, "kinetic_energy": "Ge 43%, O 33%, Cu 19%"}, {"frequency_cm-1": 101, "symmetry": "Ag", "relative_intensity": null, "raman_active": true, "kinetic_energy": "Ge 38%, Cu 32%, O 29%"}, {"frequency_cm-1": 111, "symmetry": "Au (∥ b)", "relative_intensity": 0, "raman_active": false, "kinetic_energy": "Cu 48%, O 23%, Ge 23%"}, {"frequency_cm-1": 112, "symmetry": "Bg", "relative_intensity": null, "raman_active": true, "kinetic_energy": "Cu 67%, Ca 22%"}, {"frequency_cm-1": 114, "symmetry": "Ag", "relative_intensity": null, "raman_active": true, "kinetic_energy": "Ge 43%, O 41%"}, {"frequency_cm-1": 123, "symmetry": "Bu (⊥ b)", "relative_intensity": 0, "raman_active": false, "kinetic_energy": "Cu 42%, Ge 22%, Ca 20%"}, {"frequency_cm-1": 129, "symmetry": "Au (∥ b)", "relative_intensity": 0, "raman_active": false, "kinetic_energy": "O 39%, Ge 28%, Ca 19%"}, {"frequency_cm-1": 129, "symmetry": "Bu (⊥ b)", "relative_intensity": 16, "raman_active": false, "kinetic_energy": "O 40%, Cu 26%, Ge 21%"}, {"frequency_cm-1": 133, "symmetry": "Bg", "relative_intensity": null, "raman_active": true, "kinetic_energy": "Ca 47%, O 29%"}, {"frequency_cm-1": 135, "symmetry": "Au (∥ b)", "relative_intensity": 1, "raman_active": false, "kinetic_energy": "Ca 32%, O 24%, Ge 23%"}, {"frequency_cm-1": 139, "symmetry": "Bg", "relative_intensity": null, "raman_active": true, "kinetic_energy": "O 51%, Cu 27%"}, {"frequency_cm-1": 139, "symmetry": "Ag", "relative_intensity": null, "raman_active": true, "kinetic_energy": "Ge 39%, Ca 33%, O 20%"}, {"frequency_cm-1": 152, "symmetry": "Ag", "relative_intensity": null, "raman_active": true, "kinetic_energy": "O 42%, Ge 21%, Ca 19%"}, {"frequency_cm-1": 155, "symmetry": "Au (∥ b)", "relative_intensity": 0, "raman_active": false, "kinetic_energy": "Ca 44%, O 26%, Cu 21%"}, {"frequency_cm-1": 161, "symmetry": "Au (∥ b)", "relative_intensity": 0, "raman_active": false, "kinetic_energy": "Ca 30%, Cu 28%, Ge 25%"}, {"frequency_cm-1": 164, "symmetry": "Bg", "relative_intensity": null, "raman_active": true, "kinetic_energy": "Ca 40%, Ge 20%, O 20%"}, {"frequency_cm-1": 165, "symmetry": "Bu (⊥ b)", "relative_intensity": 0, "raman_active": false, "kinetic_energy": "Ca 39%, Cu 28%, Ge 18%"}, {"frequency_cm-1": 172, "symmetry": "Ag", "relative_intensity": null, "raman_active": true, "kinetic_energy": "Cu 42%, O 25%, Ge 17%"}, {"frequency_cm-1": 173, "symmetry": "Bu (⊥ b)", "relative_intensity": 6, "raman_active": false, "kinetic_energy": "O 39%, Cu 29%, Ge 19%"}, {"frequency_cm-1": 178, "symmetry": "Ag", "relative_intensity": null, "raman_active": true, "kinetic_energy": "Ca 36%, O 29%, Cu 21%"}, {"frequency_cm-1": 184, "symmetry": "Bu (⊥ b)", "relative_intensity": 5, "raman_active": false, "kinetic_energy": "Ge 47%, O 36%"}, {"frequency_cm-1": 186, "symmetry": "Bg", "relative_intensity": null, "raman_active": true, "kinetic_energy": "Ge 48%, Ca 29%"}, {"frequency_cm-1": 188, "symmetry": "Au (∥ b)", "relative_intensity": 9, "raman_active": false, "kinetic_energy": "Ca 46%, O 25%, Cu 16%"}, {"frequency_cm-1": 193, "symmetry": "Ag", "relative_intensity": null, "raman_active": true, "kinetic_energy": "Ca 37%, O 35%, Ge 19%"}, {"frequency_cm-1": 193, "symmetry": "Bu (⊥ b)", "relative_intensity": 4, "raman_active": false, "kinetic_energy": "Cu 33%, Ca 28%, O 26%"}, {"frequency_cm-1": 195, "symmetry": "Bg", "relative_intensity": null, "raman_active": true, "kinetic_energy": "Ca 47%, O 19%, Cu 18%"}, {"frequency_cm-1": 197, "symmetry": "Bu (⊥ b)", "relative_intensity": 4, "raman_active": false, "kinetic_energy": "O 52%, Ge 32%"}, {"frequency_cm-1": 202, "symmetry": "Ag", "relative_intensity": null, "raman_active": true, "kinetic_energy": "O 56%, Ge 26%"}, {"frequency_cm-1": 204, "symmetry": "Au (∥ b)", "relative_intensity": 2, "raman_active": false, "kinetic_energy": "Ca 44%, O 28%, Ge 19%"}, {"frequency_cm-1": 212, "symmetry": "Bg", "relative_intensity": null, "raman_active": true, "kinetic_energy": "Ca 36%, Ge 29%, O 24%"}, {"frequency_cm-1": 213, "symmetry": "Bu (⊥ b)", "relative_intensity": 8, "raman_active": false, "kinetic_energy": "Ca 43%, O 32%, Ge 20%"}, {"frequency_cm-1": 215, "symmetry": "Ag", "relative_intensity": null, "raman_active": true, "kinetic_energy": "O 41%, Ge 27%, Cu 19%"}, {"frequency_cm-1": 225, "symmetry": "Bu (⊥ b)", "relative_intensity": 30, "raman_active": false, "kinetic_energy": "O 41%, Ge 24%, Ca 22%"}, {"frequency_cm-1": 226, "symmetry": "Bg", "relative_intensity": null, "raman_active": true, "kinetic_energy": "O 43%, Cu 35%, Ge 18%"}, {"frequency_cm-1": 227, "symmetry": "Au (∥ b)", "relative_intensity": 2, "raman_active": false, "kinetic_energy": "O 43%, Ge 40%"}, {"frequency_cm-1": 234, "symmetry": "Bg", "relative_intensity": null, "raman_active": true, "kinetic_energy": "O 46%, Ge 41%"}, {"frequency_cm-1": 244, "symmetry": "Au (∥ b)", "relative_intensity": 4, "raman_active": false, "kinetic_energy": "O 41%, Cu 27%, Ca 24%"}, {"frequency_cm-1": 244, "symmetry": "Ag", "relative_intensity": null, "raman_active": true, "kinetic_energy": "Ca 45%, O 38%"}, {"frequency_cm-1": 247, "symmetry": "Bu (⊥ b)", "relative_intensity": 0, "raman_active": false, "kinetic_energy": "O 40%, Ca 33%, Ge 18%"}, {"frequency_cm-1": 254, "symmetry": "Bg", "relative_intensity": null, "raman_active": true, "kinetic_energy": "O 49%, Ge 32%, Ca 17%"}, {"frequency_cm-1": 255, "symmetry": "Bu (⊥ b)", "relative_intensity": 12, "raman_active": false, "kinetic_energy": "O 44%, Ca 20%, Ge 19%"}, {"frequency_cm-1": 257, "symmetry": "Bg", "relative_intensity": null, "raman_active": true, "kinetic_energy": "O 55%, Ge 23%, Cu 22%"}, {"frequency_cm-1": 257, "symmetry": "Ag", "relative_intensity": null, "raman_active": true, "kinetic_energy": "O 41%, Ca 37%"}, {"frequency_cm-1": 260, "symmetry": "Au (∥ b)", "relative_intensity": 0, "raman_active": false, "kinetic_energy": "Ge 50%, O 25%"}, {"frequency_cm-1": 262, "symmetry": "Bg", "relative_intensity": null, "raman_active": true, "kinetic_energy": "O 60%, Ge 30%"}, {"frequency_cm-1": 265, "symmetry": "Au (∥ b)", "relative_intensity": 2, "raman_active": false, "kinetic_energy": "O 87%"}, {"frequency_cm-1": 279, "symmetry": "Au (∥ b)", "relative_intensity": 17, "raman_active": false, "kinetic_energy": "O 57%, Ge 40%"}, {"frequency_cm-1": 280, "symmetry": "Bg", "relative_intensity": null, "raman_active": true, "kinetic_energy": "Ge 65%, O 26%"}, {"frequency_cm-1": 289, "symmetry": "Au (∥ b)", "relative_intensity": 27, "raman_active": false, "kinetic_energy": "O 77%"}, {"frequency_cm-1": 292, "symmetry": "Ag", "relative_intensity": null, "raman_active": true, "kinetic_energy": "O 42%, Ge 37%"}, {"frequency_cm-1": 292, "symmetry": "Bu (⊥ b)", "relative_intensity": 12, "raman_active": false, "kinetic_energy": "O 78%"}, {"frequency_cm-1": 299, "symmetry": "Ag", "relative_intensity": null, "raman_active": true, "kinetic_energy": "O 76%"}, {"frequency_cm-1": 302, "symmetry": "Bg", "relative_intensity": null, "raman_active": true, "kinetic_energy": "Ge 50%, O 27%"}, {"frequency_cm-1": 312, "symmetry": "Au (∥ b)", "relative_intensity": 16, "raman_active": false, "kinetic_energy": "O 40%, Ge 35%, Cu 24%"}, {"frequency_cm-1": 317, "symmetry": "Bu (⊥ b)", "relative_intensity": 1, "raman_active": false, "kinetic_energy": "O 74%, Ge 16%"}, {"frequency_cm-1": 324, "symmetry": "Ag", "relative_intensity": null, "raman_active": true, "kinetic_energy": "O 63%, Ge 28%"}, {"frequency_cm-1": 331, "symmetry": "Au (∥ b)", "relative_intensity": 41, "raman_active": false, "kinetic_energy": "O 52%, Ge 32%"}, {"frequency_cm-1": 334, "symmetry": "Ag", "relative_intensity": null, "raman_active": true, "kinetic_energy": "O 55%, Ge 36%"}, {"frequency_cm-1": 346, "symmetry": "Bu (⊥ b)", "relative_intensity": 2, "raman_active": false, "kinetic_energy": "O 73%, Ge 20%"}, {"frequency_cm-1": 354, "symmetry": "Bg", "relative_intensity": null, "raman_active": true, "kinetic_energy": "O 84%"}, {"frequency_cm-1": 357, "symmetry": "Bg", "relative_intensity": null, "raman_active": true, "kinetic_energy": "O 75%"}, {"frequency_cm-1": 366, "symmetry": "Ag", "relative_intensity": null, "raman_active": true, "kinetic_energy": "O 74%, Ge 22%"}, {"frequency_cm-1": 386, "symmetry": "Bu (⊥ b)", "relative_intensity": 11, "raman_active": false, "kinetic_energy": "O 76%, Ge 18%"}, {"frequency_cm-1": 391, "symmetry": "Au (∥ b)", "relative_intensity": 7, "raman_active": false, "kinetic_energy": "O 92%"}, {"frequency_cm-1": 404, "symmetry": "Ag", "relative_intensity": null, "raman_active": true, "kinetic_energy": "O 75%, Ge 21%"}, {"frequency_cm-1": 407, "symmetry": "Bu (⊥ b)", "relative_intensity": 88, "raman_active": false, "kinetic_energy": "O 83%"}, {"frequency_cm-1": 412, "symmetry": "Au (∥ b)", "relative_intensity": 0, "raman_active": false, "kinetic_energy": "O 77%, Ge 21%"}, {"frequency_cm-1": 417, "symmetry": "Bg", "relative_intensity": null, "raman_active": true, "kinetic_energy": "O 80%"}, {"frequency_cm-1": 427, "symmetry": "Bu (⊥ b)", "relative_intensity": 0, "raman_active": false, "kinetic_energy": "O 86%"}, {"frequency_cm-1": 428, "symmetry": "Bg", "relative_intensity": null, "raman_active": true, "kinetic_energy": "O 82%"}, {"frequency_cm-1": 448, "symmetry": "Au (∥ b)", "relative_intensity": 3, "raman_active": false, "kinetic_energy": "O 79%"}, {"frequency_cm-1": 451, "symmetry": "Ag", "relative_intensity": null, "raman_active": true, "kinetic_energy": "O 92%"}, {"frequency_cm-1": 452, "symmetry": "Bu (⊥ b)", "relative_intensity": 16, "raman_active": false, "kinetic_energy": "O 90%"}, {"frequency_cm-1": 460, "symmetry": "Ag", "relative_intensity": null, "raman_active": true, "kinetic_energy": "O 81%"}, {"frequency_cm-1": 476, "symmetry": "Ag", "relative_intensity": null, "raman_active": true, "kinetic_energy": "O 89%", "motion": "stretches Ge–O"}, {"frequency_cm-1": 478, "symmetry": "Bu (⊥ b)", "relative_intensity": 27, "raman_active": false, "kinetic_energy": "O 85%"}, {"frequency_cm-1": 479, "symmetry": "Au (∥ b)", "relative_intensity": 2, "raman_active": false, "kinetic_energy": "O 89%"}, {"frequency_cm-1": 479, "symmetry": "Bg", "relative_intensity": null, "raman_active": true, "kinetic_energy": "O 97%"}, {"frequency_cm-1": 490, "symmetry": "Bg", "relative_intensity": null, "raman_active": true, "kinetic_energy": "O 83%"}, {"frequency_cm-1": 503, "symmetry": "Au (∥ b)", "relative_intensity": 0, "raman_active": false, "kinetic_energy": "O 85%"}, {"frequency_cm-1": 505, "symmetry": "Bg", "relative_intensity": null, "raman_active": true, "kinetic_energy": "O 86%"}, {"frequency_cm-1": 511, "symmetry": "Bu (⊥ b)", "relative_intensity": 14, "raman_active": false, "kinetic_energy": "O 80%"}, {"frequency_cm-1": 524, "symmetry": "Ag", "relative_intensity": null, "raman_active": true, "kinetic_energy": "O 76%, Ge 18%"}, {"frequency_cm-1": 532, "symmetry": "Au (∥ b)", "relative_intensity": 10, "raman_active": false, "kinetic_energy": "O 91%"}, {"frequency_cm-1": 536, "symmetry": "Ag", "relative_intensity": null, "raman_active": true, "kinetic_energy": "O 87%"}, {"frequency_cm-1": 540, "symmetry": "Bu (⊥ b)", "relative_intensity": 26, "raman_active": false, "kinetic_energy": "O 83%, Ge 17%", "motion": "stretches Ge–O"}, {"frequency_cm-1": 557, "symmetry": "Au (∥ b)", "relative_intensity": 12, "raman_active": false, "kinetic_energy": "O 82%, Ge 18%", "motion": "stretches Ge–O"}, {"frequency_cm-1": 559, "symmetry": "Bg", "relative_intensity": null, "raman_active": true, "kinetic_energy": "O 92%"}, {"frequency_cm-1": 574, "symmetry": "Bg", "relative_intensity": null, "raman_active": true, "kinetic_energy": "O 84%"}, {"frequency_cm-1": 646, "symmetry": "Bu (⊥ b)", "relative_intensity": 14, "raman_active": false, "kinetic_energy": "O 94%", "motion": "stretches Ge–O"}, {"frequency_cm-1": 657, "symmetry": "Ag", "relative_intensity": null, "raman_active": true, "kinetic_energy": "O 95%", "motion": "stretches Ge–O"}, {"frequency_cm-1": 659, "symmetry": "Au (∥ b)", "relative_intensity": 18, "raman_active": false, "kinetic_energy": "O 83%, Ge 17%", "motion": "stretches Ge–O"}, {"frequency_cm-1": 686, "symmetry": "Bu (⊥ b)", "relative_intensity": 100, "raman_active": false, "kinetic_energy": "O 80%, Ge 20%", "motion": "stretches Ge–O"}, {"frequency_cm-1": 692, "symmetry": "Bg", "relative_intensity": null, "raman_active": true, "kinetic_energy": "O 87%", "motion": "stretches Ge–O"}, {"frequency_cm-1": 697, "symmetry": "Au (∥ b)", "relative_intensity": 10, "raman_active": false, "kinetic_energy": "O 89%", "motion": "stretches Ge–O"}, {"frequency_cm-1": 704, "symmetry": "Bg", "relative_intensity": null, "raman_active": true, "kinetic_energy": "O 90%", "motion": "stretches Ge–O"}, {"frequency_cm-1": 710, "symmetry": "Ag", "relative_intensity": null, "raman_active": true, "kinetic_energy": "O 88%", "motion": "stretches Ge–O"}, {"frequency_cm-1": 731, "symmetry": "Bu (⊥ b)", "relative_intensity": 42, "raman_active": false, "kinetic_energy": "O 91%", "motion": "stretches Ge–O"}, {"frequency_cm-1": 732, "symmetry": "Ag", "relative_intensity": null, "raman_active": true, "kinetic_energy": "O 92%", "motion": "stretches Ge–O"}, {"frequency_cm-1": 737, "symmetry": "Ag", "relative_intensity": null, "raman_active": true, "kinetic_energy": "O 86%", "motion": "stretches Ge–O"}, {"frequency_cm-1": 740, "symmetry": "Au (∥ b)", "relative_intensity": 17, "raman_active": false, "kinetic_energy": "O 89%", "motion": "stretches Ge–O"}, {"frequency_cm-1": 741, "symmetry": "Bu (⊥ b)", "relative_intensity": 15, "raman_active": false, "kinetic_energy": "O 86%", "motion": "stretches Ge–O"}, {"frequency_cm-1": 749, "symmetry": "Bg", "relative_intensity": null, "raman_active": true, "kinetic_energy": "O 88%", "motion": "stretches Ge–O"}, {"frequency_cm-1": 780, "symmetry": "Ag", "relative_intensity": null, "raman_active": true, "kinetic_energy": "O 83%, Ge 17%", "motion": "stretches Ge–O"}, {"frequency_cm-1": 785, "symmetry": "Au (∥ b)", "relative_intensity": 5, "raman_active": false, "kinetic_energy": "O 96%", "motion": "stretches Ge–O"}, {"frequency_cm-1": 792, "symmetry": "Bg", "relative_intensity": null, "raman_active": true, "kinetic_energy": "O 88%", "motion": "stretches Ge–O"}, {"frequency_cm-1": 804, "symmetry": "Au (∥ b)", "relative_intensity": 36, "raman_active": false, "kinetic_energy": "O 88%", "motion": "stretches Ge–O"}, {"frequency_cm-1": 804, "symmetry": "Bu (⊥ b)", "relative_intensity": 3, "raman_active": false, "kinetic_energy": "O 89%", "motion": "stretches Ge–O"}, {"frequency_cm-1": 808, "symmetry": "Bg", "relative_intensity": null, "raman_active": true, "kinetic_energy": "O 88%", "motion": "stretches Ge–O"}, {"frequency_cm-1": 829, "symmetry": "Ag", "relative_intensity": null, "raman_active": true, "kinetic_energy": "O 90%", "motion": "stretches Ge–O"}, {"frequency_cm-1": 832, "symmetry": "Au (∥ b)", "relative_intensity": 4, "raman_active": false, "kinetic_energy": "O 93%", "motion": "stretches Ge–O"}, {"frequency_cm-1": 834, "symmetry": "Bg", "relative_intensity": null, "raman_active": true, "kinetic_energy": "O 97%", "motion": "stretches Ge–O"}, {"frequency_cm-1": 859, "symmetry": "Bu (⊥ b)", "relative_intensity": 20, "raman_active": false, "kinetic_energy": "O 82%, Ge 18%", "motion": "stretches Ge–O"}]}, "ground_state": {"method": "r²SCAN", "program": "dft", "energy_above_hull_meV_per_atom": 38, "magnetic_order": "antiferromagnetic"}, "notes_on_the_results": {"notes": ["The second strongest line, at 407 cm⁻¹, is 88% as strong as the strongest, so a small error could make them change places.", "The Born charges, as means over directions and each element's atoms, are 2.54 for Ca, 2.01 for Cu, 3.52 for Ge and −1.93 for O. A line's dipole needn't follow from the mean Born charges, since their principal values run from 1.59 to 2.30 for Cu and from −2.93 to −1.20 for O.", "The remaining notes are on the crystal's structure and ground state.", "Without a U, the gap in r²SCAN of a compound with moments on an open d shell can be several times too narrow."]}, "run_times": {"this_property": ["r²SCAN finite-difference Γ-point phonons with their ground state (80 atoms, 16 k-points, spin-polarised): 69 min on 16 vCPUs (Intel Xeon).", "r²SCAN single point with Berry-phase polarisation, 61 runs (80 atoms, 48 k-points, spin-polarised): 84 s to 9.2 min each on 16 vCPUs, summing to 4.6 h.", "HSE06 single point (80 atoms, 6 k-points, spin-polarised): 4.2 min on 16 vCPUs (Intel Xeon).", "HSE06 DFPT permittivity and Born charges with their ground state (80 atoms, 6 k-points, further k-points of its own for the field's response, spin-polarised): 53 min on 32 vCPUs (Intel Xeon).", "Together these used 121 vCPU-hours."]}}